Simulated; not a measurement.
{"material": "Bi(0001) on NiSi₂(111) (fluorite structure)", "family": "metal films on silicides and a germanide", "design": {"metal": "Bi(0001)", "substrate": "NiSi2(111)"}, "interface": "Bi(0001) on NiSi₂(111) (fluorite structure)", "metal_structure": "α-arsenic", "model": "A clean film on a clean face, at 0 K. It is strained to a common cell with at least six of its atoms to a layer, and never to a smaller one or a multiple of that, even where the two lattices match, so it usually meets the face at many different sites. The work of adhesion is the work to part them, or twice the metal's surface energy if that is less. The contact angle follows from it by the Young–Dupré equation.", "method": "r²SCAN+rVV10 with PAW at 450 eV, in the DFT code. The learned potential PET-MAD searched for the face's reconstruction and the film's placing, and DFT relaxed the lowest that it found, with the ceramic's lower half held and the film's outer layers rigid. There is no dipole correction. The metal's surface energy is for the film's own strain, by r²SCAN+rVV10, with its own PAW datasets and a smooth cutoff centred on 330 eV. The crystal was strained in the plane as the film is, and its planes' spacing was relaxed. A slab of eight such planes, with one cell in the plane and so no room to reconstruct, was relaxed, and counted from that crystal. With no strain that method gives 0.31 J/m², against 0.31 at 450 eV in the DFT code. Each material's crystal, the ceramic's surface energy and an insulator's band edges were calculated once beforehand, and aren't among this design's timed runs. The crystals and edges are from the DFT code, and a surface energy whose method isn't given above is from the DFT code.", "check_against_measurements": {"summary": "No measurement of wetting was found for these crystals, so the values are unchecked. On insulating oxides and halides, the same method's changes were 0.73 J/m² off, against 0.84 for predicting none.", "properties": {}}, "warnings": ["There is no spin–orbit coupling, which weakens the bonds of metallic bismuth, and lowers the conduction edge of a compound of lead or bismuth."], "caution": "Some of these results are doubtful; see the notes after them.", "work_of_adhesion_J_per_m2": 0.48, "work_to_part_J_per_m2": 0.67, "work_to_part_before_sides_relax_J_per_m2": 0.77, "work_to_part_by_PET_MAD_J_per_m2": 0.36, "given_back_as_sides_relax_J_per_m2": {"film": 0.07, "ceramic": 0.03}, "contact_angle_degrees": 0, "metal_surface_energy_J_per_m2": 0.24, "ceramic_surface_energy_mean_of_both_faces_J_per_m2": 1.33, "first_layer_above_highest_ceramic_atom_angstrom": 2.56, "first_layer_to_nearest_ceramic_atom": {"Bi–Si": {"least_angstrom": 2.87, "mean_angstrom": 2.99, "film_atoms": 7, "film_atoms_near_the_least": 7, "near_means_within_angstrom": 0.35}, "Bi–Ni": {"least_angstrom": 3.0, "mean_angstrom": 3.62, "film_atoms": 7, "film_atoms_near_the_least": 1, "near_means_within_angstrom": 0.35}}, "in_the_top_angstrom_of_a_cell_of_the_bare_face": "1 Si and 1 Ni", "area_angstrom2": 112.6, "film_principal_strains": [-0.0465, -0.0465], "angle_as_laid_between_film_shortest_in_plane_bond_and_face_shortest_repeat_degrees": 19.1, "k_mesh": [3, 3, 1], "crystals": ["NiSi₂ is indexed in Fm-3m, with a = 5.376 Å, as DFT relaxed it. It started from the Crystallography Open Database's entry 1537763, which PET-MAD relaxed first.", "Bi is indexed in R-3m, with a = 4.521 Å, c = 12.034 Å, as DFT relaxed it. It started from the Crystallography Open Database's entry 9009658, which PET-MAD relaxed first."], "structure_relaxed_by_PET_MAD": {"cell_angstrom": [[11.405, 0.0, 0.0], [5.702, 9.877, 0.0], [0.0, 0.0, 31.524]], "elements": ["Si", "Si", "Si", "Si", "Si", "Si", "Si", "Si", "Si", "Ni", "Ni", "Ni", "Ni", "Ni", "Ni", "Ni", "Ni", "Ni", "Si", "Si", "Si", "Si", "Si", "Si", "Si", "Si", "Si", "Si", "Si", "Si", "Si", "Si", "Si", "Si", "Si", "Si", "Ni", "Ni", "Ni", "Ni", "Ni", "Ni", "Ni", "Ni", "Ni", "Si", "Si", "Si", "Si", "Si", "Si", "Si", "Si", "Si", "Si", "Si", "Si", "Si", "Si", "Si", "Si", "Si", "Si", "Ni", "Ni", "Ni", "Ni", "Ni", "Ni", "Ni", "Ni", "Ni", "Si", "Si", "Si", "Si", "Si", "Si", "Si", "Si", "Si", "Bi", "Bi", "Bi", "Bi", "Bi", "Bi", "Bi", "Bi", "Bi", "Bi", "Bi", "Bi", "Bi", "Bi", "Bi", "Bi", "Bi", "Bi", "Bi", "Bi", "Bi", "Bi", "Bi", "Bi", "Bi", "Bi", "Bi", "Bi", "Bi", "Bi", "Bi", "Bi", "Bi", "Bi", "Bi", "Bi", "Bi", "Bi", "Bi", "Bi", "Bi", "Bi"], "positions_angstrom": [[3.792, 2.19, 5.5], [5.692, 5.482, 5.5], [7.593, 8.774, 5.5], [7.593, 2.19, 5.5], [9.494, 5.482, 5.5], [11.395, 8.774, 5.5], [11.395, 2.19, 5.5], [13.295, 5.482, 5.5], [15.196, 8.774, 5.5], [1.894, 1.094, 6.205], [3.795, 4.387, 6.205], [5.696, 7.679, 6.205], [5.696, 1.094, 6.205], [7.597, 4.387, 6.205], [9.497, 7.679, 6.205], [9.497, 1.094, 6.205], [11.398, 4.387, 6.205], [13.299, 7.679, 6.205], [17.101, 9.874, 6.907], [13.299, 3.289, 6.907], [15.2, 6.582, 6.907], [9.498, 9.874, 6.907], [5.696, 3.289, 6.907], [7.597, 6.582, 6.907], [13.299, 9.874, 6.907], [9.498, 3.289, 6.907], [11.399, 6.582, 6.907], [1.898, 1.096, 8.491], [3.799, 4.388, 8.491], [5.7, 7.68, 8.491], [5.7, 1.096, 8.491], [7.601, 4.388, 8.491], [9.501, 7.68, 8.491], [9.501, 1.096, 8.491], [11.402, 4.388, 8.491], [13.303, 7.68, 8.491], [0.0, 0.0, 9.264], [1.901, 3.292, 9.264], [3.802, 6.584, 9.264], [3.802, 0.0, 9.264], [5.702, 3.292, 9.264], [7.603, 6.584, 9.264], [7.603, 0.0, 9.264], [9.504, 3.292, 9.264], [11.405, 6.584, 9.264], [3.803, 2.187, 10.03], [5.7, 5.484, 10.031], [7.603, 8.778, 10.035], [7.602, 2.193, 10.031], [9.496, 5.487, 10.03], [11.406, 8.777, 10.032], [11.403, 2.196, 10.031], [13.304, 5.486, 10.022], [15.21, 8.783, 10.031], [17.131, 9.893, 11.646], [13.34, 3.287, 11.623], [15.194, 6.609, 11.623], [9.514, 9.847, 11.646], [5.704, 3.295, 11.636], [7.579, 6.592, 11.647], [13.305, 9.869, 11.636], [9.51, 3.288, 11.636], [11.389, 6.554, 11.625], [3.84, 2.156, 12.313], [5.665, 5.485, 12.317], [7.607, 8.778, 12.317], [7.604, 2.188, 12.317], [9.456, 5.47, 12.313], [11.427, 8.739, 12.317], [11.425, 2.226, 12.317], [13.308, 5.482, 12.297], [15.223, 8.823, 12.315], [1.9, 1.132, 13.156], [3.781, 4.367, 13.131], [5.676, 7.66, 13.156], [5.729, 1.073, 13.139], [7.576, 4.373, 13.138], [9.536, 7.665, 13.16], [9.512, 1.126, 13.137], [11.402, 4.416, 13.127], [13.337, 7.669, 13.127], [2.666, 3.121, 15.72], [6.739, 4.487, 15.926], [7.568, 8.764, 15.389], [10.832, 5.956, 15.706], [11.67, 10.181, 15.94], [14.909, 7.33, 15.727], [9.981, 1.722, 15.945], [9.1, 10.592, 17.441], [7.56, 2.176, 17.7], [8.373, 6.515, 17.424], [11.7, 3.691, 17.562], [12.512, 7.7, 17.57], [4.186, 4.997, 17.586], [16.63, 9.174, 17.44], [1.046, 1.239, 20.4], [5.119, 2.65, 20.4], [5.934, 6.883, 20.4], [9.192, 4.061, 20.4], [10.007, 8.294, 20.4], [13.265, 5.472, 20.4], [14.08, 9.705, 20.4], [2.675, 3.12, 22.012], [6.748, 4.531, 22.012], [7.563, 8.764, 22.012], [10.821, 5.942, 22.012], [11.636, 10.175, 22.012], [14.894, 7.353, 22.012], [10.007, 1.709, 22.012], [9.192, 10.645, 24.411], [7.563, 2.179, 24.411], [8.378, 6.412, 24.411], [11.636, 3.59, 24.411], [12.451, 7.823, 24.411], [4.304, 5.001, 24.411], [16.524, 9.234, 24.411], [1.046, 1.239, 26.024], [5.119, 2.65, 26.024], [5.934, 6.883, 26.024], [9.192, 4.061, 26.024], [10.007, 8.294, 26.024], [13.265, 5.472, 26.024], [14.08, 9.705, 26.024]]}, "structure_relaxed_by_DFT": {"cell_angstrom": [[11.405, 0.0, 0.0], [5.702, 9.877, 0.0], [0.0, 0.0, 31.524]], "elements": ["Si", "Si", "Si", "Si", "Si", "Si", "Si", "Si", "Si", "Ni", "Ni", "Ni", "Ni", "Ni", "Ni", "Ni", "Ni", "Ni", "Si", "Si", "Si", "Si", "Si", "Si", "Si", "Si", "Si", "Si", "Si", "Si", "Si", "Si", "Si", "Si", "Si", "Si", "Ni", "Ni", "Ni", "Ni", "Ni", "Ni", "Ni", "Ni", "Ni", "Si", "Si", "Si", "Si", "Si", "Si", "Si", "Si", "Si", "Si", "Si", "Si", "Si", "Si", "Si", "Si", "Si", "Si", "Ni", "Ni", "Ni", "Ni", "Ni", "Ni", "Ni", "Ni", "Ni", "Si", "Si", "Si", "Si", "Si", "Si", "Si", "Si", "Si", "Bi", "Bi", "Bi", "Bi", "Bi", "Bi", "Bi", "Bi", "Bi", "Bi", "Bi", "Bi", "Bi", "Bi", "Bi", "Bi", "Bi", "Bi", "Bi", "Bi", "Bi", "Bi", "Bi", "Bi", "Bi", "Bi", "Bi", "Bi", "Bi", "Bi", "Bi", "Bi", "Bi", "Bi", "Bi", "Bi", "Bi", "Bi", "Bi", "Bi", "Bi", "Bi"], "positions_angstrom": [[3.792, 2.19, 5.5], [5.692, 5.482, 5.5], [7.593, 8.774, 5.5], [7.593, 2.19, 5.5], [9.494, 5.482, 5.5], [11.395, 8.774, 5.5], [11.395, 2.19, 5.5], [13.295, 5.482, 5.5], [15.196, 8.774, 5.5], [1.894, 1.094, 6.205], [3.795, 4.387, 6.205], [5.696, 7.679, 6.205], [5.696, 1.094, 6.205], [7.597, 4.387, 6.205], [9.497, 7.679, 6.205], [9.497, 1.094, 6.205], [11.398, 4.387, 6.205], [13.299, 7.679, 6.205], [17.101, 9.874, 6.907], [13.299, 3.289, 6.907], [15.2, 6.582, 6.907], [9.498, 9.874, 6.907], [5.696, 3.289, 6.907], [7.597, 6.582, 6.907], [13.299, 9.874, 6.907], [9.498, 3.289, 6.907], [11.399, 6.582, 6.907], [1.898, 1.096, 8.491], [3.799, 4.388, 8.491], [5.7, 7.68, 8.491], [5.7, 1.096, 8.491], [7.601, 4.388, 8.491], [9.501, 7.68, 8.491], [9.501, 1.096, 8.491], [11.402, 4.388, 8.491], [13.303, 7.68, 8.491], [0.0, 0.0, 9.264], [1.901, 3.292, 9.264], [3.802, 6.584, 9.264], [3.802, 0.0, 9.264], [5.702, 3.292, 9.264], [7.603, 6.584, 9.264], [7.603, 0.0, 9.264], [9.504, 3.292, 9.264], [11.405, 6.584, 9.264], [3.805, 2.19, 10.059], [5.698, 5.486, 10.057], [7.602, 8.779, 10.027], [7.602, 2.194, 10.065], [9.496, 5.485, 10.058], [11.406, 8.777, 10.057], [11.404, 2.197, 10.058], [13.304, 5.486, 10.049], [15.206, 8.785, 10.06], [17.11, 9.891, 11.653], [13.327, 3.288, 11.638], [15.191, 6.604, 11.639], [9.511, 9.863, 11.654], [5.701, 3.299, 11.642], [7.582, 6.583, 11.652], [13.295, 9.874, 11.643], [9.503, 3.285, 11.643], [11.387, 6.563, 11.638], [3.822, 2.179, 12.329], [5.672, 5.489, 12.322], [7.601, 8.78, 12.271], [7.599, 2.193, 12.334], [9.473, 5.473, 12.327], [11.414, 8.754, 12.323], [11.414, 2.217, 12.323], [13.302, 5.485, 12.316], [15.204, 8.807, 12.329], [1.899, 1.101, 13.124], [3.792, 4.38, 13.074], [5.694, 7.682, 13.122], [5.715, 1.08, 13.081], [7.578, 4.382, 13.079], [9.502, 7.678, 13.124], [9.505, 1.118, 13.082], [11.398, 4.397, 13.069], [13.313, 7.679, 13.074], [2.648, 3.088, 15.683], [6.792, 4.568, 15.84], [7.575, 8.766, 15.267], [10.814, 5.967, 15.607], [11.566, 10.202, 15.847], [14.951, 7.334, 15.68], [10.03, 1.626, 15.859], [9.037, 10.578, 17.458], [7.567, 2.177, 17.501], [8.413, 6.565, 17.415], [11.638, 3.692, 17.445], [12.519, 7.763, 17.431], [4.219, 4.959, 17.473], [16.681, 9.122, 17.456], [1.048, 1.24, 20.131], [5.121, 2.651, 20.131], [5.935, 6.884, 20.131], [9.194, 4.062, 20.131], [10.008, 8.295, 20.131], [13.267, 5.473, 20.131], [14.082, 9.706, 20.131], [2.677, 3.121, 21.744], [6.75, 4.532, 21.744], [7.565, 8.765, 21.744], [10.823, 5.943, 21.744], [11.638, 10.176, 21.744], [14.896, 7.354, 21.744], [10.008, 1.71, 21.744], [9.194, 10.646, 24.142], [7.565, 2.18, 24.142], [8.379, 6.413, 24.142], [11.638, 3.591, 24.142], [12.452, 7.824, 24.142], [4.306, 5.002, 24.142], [16.526, 9.235, 24.142], [1.048, 1.24, 25.755], [5.121, 2.651, 25.755], [5.935, 6.884, 25.755], [9.194, 4.062, 25.755], [10.008, 8.295, 25.755], [13.267, 5.473, 25.755], [14.082, 9.706, 25.755]]}, "work_of_adhesion_is_capped": "The calculated work to part is larger than the metal's own work of cohesion, so the work of adhesion is the latter. The work to part is the interface's, and a margin of under about 0.1 J/m² doesn't settle which would break first.", "notes_on_the_results": {"warnings": ["To fit the cell, the film's area is reduced by over 5%. The metal's surface energy is that strained film's. The comparison with measurements used unstrained ones, so it doesn't test this one.", "The work to part, the contact angle and any cap on the work of adhesion are the strained film's too. A thick film or a drop would shed the strain, and its values would need a less strained cell."]}, "run_times": ["search of a film's placings with PET-MAD (123 atoms): 90 s on 16 vCPUs (AMD EPYC).", "r²SCAN+rVV10 relaxation of a slab, 5 runs (42 to 123 atoms): 52 to 751 s each on 16 vCPUs (AMD EPYC, Intel Xeon).", "r²SCAN+rVV10 relaxation of a metal's crystal and slab, 2 runs (2 atoms): 14 to 23 s each on 16 vCPUs (AMD EPYC)."]}